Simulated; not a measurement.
{"formula": "C22H36N6NiO2S4", "space_group": "P-1", "property": "band gap", "method": {"name": "HSE06, without phonons or spin–orbit coupling, but for the values that name the coupling", "program": "dft", "known_error": ""}, "notes": ["If this gap lies between the filled and the empty d levels of Ni, HSE06 may overstate it, since in pyrite it sets such levels over 1 eV farther apart than GW does (Zhang and Jiang, 2021, Front. Chem. 9, 747972).", "Coordinates of k are in the reciprocal axes of the conventional cell."], "caution": "The crystal's structure or ground state is in some doubt; see the notes after the results.", "structure": {"cell": {"a": 8.043, "b": 9.01, "c": 10.463, "alpha": 75.1, "beta": 64.55, "gamma": 88.66}, "sites": [["N", "2i", 0.3163, 0.6226, 0.5462], ["N", "2i", 0.4251, 0.082, 0.244], ["N", "2i", 0.4638, 0.7743, 0.0458], ["H", "2i", -0.0191, 0.229, 0.52], ["H", "2i", 0.0298, 0.2243, 0.2682], ["H", "2i", 0.0981, 0.4709, 0.5821], ["H", "2i", 0.052, 0.0427, 0.3669], ["H", "2i", 0.1019, 0.2763, 0.0454], ["H", "2i", 0.1077, 0.4919, 0.7432], ["H", "2i", 0.1581, 0.5639, 0.9648], ["H", "2i", 0.1817, 0.3515, 0.3859], ["H", "2i", 0.2147, 0.4976, 0.1142], ["H", "2i", 0.2017, 0.1666, 0.4856], ["H", "2i", 0.2634, 0.38, 0.6372], ["H", "2i", 0.2928, 0.3311, 0.8741], ["H", "2i", 0.2764, 0.7314, 0.7107], ["H", "2i", 0.4768, 0.8034, 0.5434], ["H", "2i", 0.3921, 0.5538, 0.9323], ["H", "2i", 0.4158, 0.7119, 0.1576], ["H", "2i", 0.4629, 0.7837, 0.3511], ["H", "2i", 0.4715, 0.6224, 0.6642], ["Ni", "1a", 0, 0, 0], ["C", "2i", 0.1159, 0.1619, 0.3166], ["C", "2i", 0.1203, 0.2318, 0.4337], ["C", "2i", 0.1897, 0.4833, 0.6316], ["C", "2i", 0.244, 0.3309, 0.9891], ["C", "2i", 0.2521, 0.4961, 1.001], ["C", "2i", 0.306, 0.1602, 0.1986], ["C", "2i", 0.3405, 0.8506, 0.0058], ["C", "2i", 0.3893, 0.6989, 0.6207], ["C", "2i", 0.3599, 0.2345, 0.0511], ["C", "2i", 0.3714, 0.6753, 0.402], ["C", "2i", 0.4037, 0.924, 0.853], ["O", "2i", 0.3264, 0.6102, 0.3284], ["S", "2i", 0.1195, 0.8558, 0.1306], ["S", "2i", 0.2459, 0.0187, 0.7977]], "relaxed_in": "r²SCAN+rVV10", "starting_structure": "a measured one from the Crystallography Open Database"}, "values": {"band_gap_eV": 2.22, "gap_type": "indirect", "valence_top_at": "zone-boundary point k = (0.5, 0, 0.5)", "conduction_bottom_at": "zone-boundary point k = (0, 0.5, 0.5)", "least_direct_gap_eV": 2.27, "least_direct_gap_at": "zone-boundary point k = (0.5, 0, 0.5)", "band_gap_with_spin_orbit_eV": 2.21}, "ground_state": {"method": "r²SCAN+rVV10", "program": "dft", "energy_above_hull_meV_per_atom": 136, "band_gap_eV": 1.33, "magnetic_order": "none"}, "notes_on_the_results": {"notes": ["The gap with spin–orbit coupling is HSE06's, less the 0.01 eV that the coupling takes from the gap in r²SCAN on this structure.", "The remaining notes are on the crystal's structure and ground state.", "The crystal's relaxation moved far from the starting structure.", "Its volume ends 6% smaller than in the measured structure from which it began. The calculation leaves out thermal and zero-point expansion."]}, "run_times": {"this_property": ["HSE06 single point with band energies (71 atoms, 18 k-points, bands at 6 k-points): 52 s on 32 vCPUs (Intel Xeon).", "r²SCAN single point, 2 runs (71 atoms): 11 s (18 k-points) and 26 s (64 k-points) on 16 vCPUs (Intel Xeon).", "r²SCAN single point with band energies, 2 runs (71 atoms, 18 k-points): 26 s (bands at 30 k-points) and 56 s (bands at 76 k-points) on 16 vCPUs (Intel Xeon).", "r²SCAN+SOC single point with band energies (71 atoms, 18 k-points, with a search for the band edges over many further k-points): 43 s on 16 vCPUs (Intel Xeon).", "Together these used 71 vCPU-minutes.", "Of these, the runs added for a study of the band edges with spin–orbit coupling (methods run: r²SCAN, r²SCAN+SOC) used 43 vCPU-minutes.", "A calculation may also rest on runs that weren't added for it."]}}